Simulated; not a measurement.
{"formula": "NbSe2", "space_group": "R3m", "property": "dilute substitutional solute", "of": {"solute": "Al"}, "method": {"name": "r²SCAN+rVV10 supercell, relaxed in a fixed cell and corrected for its strain", "program": "dft", "known_error": "In pure non-magnetic metals, plain r²SCAN missed 22 measured heats of solution by 0.13 eV on average and up to 0.5, 32 changes of volume by 0.6 Å³ and up to 3.8, with transition metals' the worst, and 18 bindings with a vacancy by 0.07 eV and up to 0.2, and all three heats at saturation were 0.3 to 0.7 eV too high; no compound was checked; no magnet was checked in this functional."}, "notes": ["One atom of Al took the place of one of Nb or Se in a ferromagnetic supercell of 48 atoms that repeats every 10.3 Å, and the atoms were relaxed in the fixed cell. Each of three unlike sites was calculated.", "An element's sites are numbered in the order in which the structure lists them.", "The remaining notes are on the crystal's structure and ground state.", "r²SCAN+rVV10 can give a metal moments that are too large, or that the real one lacks, and can choose the wrong order."], "caution": "The crystal's structure or ground state is in some doubt; see the notes after the results.", "values": {"replaces": "Nb", "heat_of_solution_from_its_element_eV": -0.4, "chemical_potential_of_the_replaced_atom_for_that_heat_from_its_element_eV": -2.66, "heat_of_solution_at_saturation_eV": 1.8, "change_of_volume_Å3_per_solute_atom": -0.1}, "structure": {"cell": {"a": 3.473, "c": 19.38}, "sites": [["Nb", "3a", 0, 0, 0], ["Se", "3a", 0, 0, 0.2474], ["Se", "3a", 0, 0, 0.4196]], "relaxed_in": "r²SCAN+rVV10", "starting_structure": "a measured one from the Crystallography Open Database"}, "ground_state": {"method": "r²SCAN+rVV10", "program": "dft", "energy_above_hull_meV_per_atom": 0, "magnetic_order": "ferromagnetic", "kind_of_order_is_decided_in_this_method": false}, "notes_on_the_results": {"notes": ["Its heat of solution on Nb is −0.40 eV, counted from fcc Al (space group Fm-3m), so dissolving it gives off heat. That is for the growth of the host that favours the solute most, with a chemical potential, counted from the element at 0 K, of −2.66 eV for Nb, in equilibrium with solid NbSe₃ from the Materials Project. The heat would be 1.45 eV on Se1 and 1.70 eV on Se2, in the growth that favours each. So those differences needn't be site preferences. The Al prefers the site of Nb to that of Se1 by 2.38 eV where the host is grown poorest in Nb, and the site of Nb to that of Se1 by 0.80 eV where it is poorest in Se. At saturation the heat on Nb is 1.80 eV, with chemical potentials, counted from the elements at 0 K, of −2.21 eV for Al and −2.66 eV for Nb, in equilibrium with solid NbSe₃ from the Materials Project and solid Al₂Se₃ from the Materials Project. The higher the heat at saturation, the less dissolves.", "With the Al on Nb, relaxing moves the nearest atoms: 6 Se by under 0.01 Å on average. The Al ends 0.06 Å off the site, and as nearest neighbours has 6 Se at 2.59 to 2.63 Å. By the cell's stress and the host's bulk modulus, each atom of Al would hardly change the crystal's volume, by −0.1 Å³. The Al has next to no moment. It changes the crystal's net moment by −3.92 μB.", "On Se2 the Al would change the volume by −10.3 Å³, ends 1.22 Å off the site, and has 3 Se at 2.68 Å.", "With the Al on Se1, a check fails. It changes the moments of atoms over 5.1 Å away by up to 0.5 μB, so the supercell has left the crystal's magnetic state. That bears only on a much dearer site's figure.", "No site between the atoms was calculated. Each cell was relaxed again after the Al had been pushed 0.3 Å off its place, so that no symmetry could hold it. That gained no more than 0.02 eV. A lower form may still have been missed. Zero-point motion and the entropy of vibrations are left out.", "The remaining notes are on the crystal's structure and ground state.", "The magnetic order is undecided, since the lowest states are too close to rank with confidence.", "The gap depends on the order: in r²SCAN+rVV10 and on the same k-points, another state, with opposed spins and no net moment, has a gap of 0.26 eV."]}, "run_times": {"this_property": ["Choice of a supercell: 4 s on 16 vCPUs (AMD EPYC).", "r²SCAN+rVV10 single point (3 atoms, 2,800 k-points, spin-polarised): 36 s on 16 vCPUs (AMD EPYC).", "r²SCAN+rVV10 single point, 5 runs (spin-polarised): from 47 s (3 atoms, 2,800 k-points) to 3.6 min (48 atoms, 175 k-points) on 16 vCPUs (AMD EPYC), summing to 11 min.", "r²SCAN+rVV10 relaxation in a fixed cell, 9 runs (48 atoms, 3×3×3 k-mesh, spin-polarised): from 52 s (5 steps) to 6.9 min (7 steps) on 16 vCPUs (AMD EPYC), summing to 24 min.", "Together these used 9.6 vCPU-hours.", "Its runs, timed or not, include those on the perfect crystal, but not any shared ones behind its elements' energies and its competing phases."]}}